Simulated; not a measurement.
{"formula": "HfZr3In2C2", "space_group": "P3m1", "property": "electric field gradients and quadrupole couplings", "method": {"name": "r²SCAN", "program": "dft", "known_error": "In our tests on 74 crystals, 83 quadrupole couplings of various elements lay typically 10% from the measured ones, and within 25% four times in five, though small ones can be far off."}, "notes": ["The gradients are for atoms at rest. Vzz is the tensor's principal value of largest size. A coupling is the size of eQVzz/h, for the isotope's tabulated quadrupole moment Q (Stone, IAEA, INDC(NDS)-0833, 2021). A site's number counts its element's sites in the structure's order.", "Spin–orbit coupling is left out, which can move the gradients at and beside Hf and In. In our tests it moved some heavy elements' by next to nothing, and Bi's in Bi₂Se₃ by over half."], "values": {"sites": {"Hf": {"Vzz_1e21_V_per_m2": 11.4, "asymmetry": 0.0, "isotope": "177Hf", "quadrupole_coupling_size_MHz": 930, "highest_NQR_line_MHz": 199}, "Zr1": {"Vzz_1e21_V_per_m2": 4.8, "asymmetry": 0.0, "isotope": "91Zr", "quadrupole_coupling_size_MHz": 20.4, "highest_NQR_line_MHz": 6.12}, "Zr2": {"Vzz_1e21_V_per_m2": 4.8, "asymmetry": 0.0, "isotope": "91Zr", "quadrupole_coupling_size_MHz": 20.4, "highest_NQR_line_MHz": 6.13}, "Zr3": {"Vzz_1e21_V_per_m2": 4.54, "asymmetry": 0.0, "isotope": "91Zr", "quadrupole_coupling_size_MHz": 19.3, "highest_NQR_line_MHz": 5.8}, "In1": {"Vzz_1e21_V_per_m2": -26.8, "asymmetry": 0.0, "Vzz_axis": "along c", "isotope": "115In", "quadrupole_coupling_size_MHz": 501, "highest_NQR_line_MHz": 83.5}, "In2": {"Vzz_1e21_V_per_m2": -26.9, "asymmetry": 0.0, "Vzz_axis": "along c", "isotope": "115In", "quadrupole_coupling_size_MHz": 501, "highest_NQR_line_MHz": 83.6}, "C1": {"Vzz_1e21_V_per_m2": 0.21, "asymmetry": 0.0}, "C2": {"Vzz_1e21_V_per_m2": 0.19, "asymmetry": 0.0}}}, "structure": {"cell": {"a": 3.351, "c": 14.979}, "sites": [["Hf", "1a", 0, 0, 0], ["Zr", "1a", 0, 0, 0.3341], ["Zr", "1b", "1/3", "2/3", 0.4996], ["Zr", "1b", "1/3", "2/3", 0.8364], ["In", "1a", 0, 0, 0.6683], ["In", "1b", "1/3", "2/3", 0.166], ["C", "1c", "2/3", "1/3", 0.4169], ["C", "1c", "2/3", "1/3", 0.9209]], "relaxed_in": "r²SCAN", "starting_structure": "a calculated one from the Open Quantum Materials Database"}, "ground_state": {"method": "r²SCAN", "program": "dft", "energy_above_hull_meV_per_atom": 1, "magnetic_order": "none"}, "notes_on_the_results": {"notes": ["By Löwdin's projections, In1's p orbital along the axis of Vzz holds 1.07 electrons, and the two across it 0.63 each on average; In2's p orbital along the axis of Vzz holds 1.07 electrons, and the two across it 0.63 each on average. These counts move charge from anions to cations, so they compare only between sites with like neighbours, and to about 0.03 electron. In our tests such counts followed large changes of a gradient, but not always those of about 10%.", "At Hf, Zr1, Zr2, Zr3, C1 and C2, a coarser mesh of k-points may change the gradient by up to a quarter, or by 0.04 × 10²¹ V/m² where it is small."]}, "run_times": {"this_property": ["r²SCAN single point with electric field gradients, 2 runs (8 atoms): 16 s (1,805 k-points) and 23 s (3,042 k-points) on 16 vCPUs (AMD EPYC).", "r²SCAN single point (8 atoms, 900 k-points): 33 s on 4 vCPUs (AMD EPYC).", "Together these used 13 vCPU-minutes."]}}